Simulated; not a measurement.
{"formula": "Ag5SbS4", "space_group": "Cmc2_1", "property": "point defect", "of": {"defect": "Sn on Sb's site"}, "method": {"name": "HSE06 supercell at one k-point, with the atoms held where r²SCAN left them after a search in PBEsol, and corrected for its size", "program": "VASP 6.6.1, with our DFT code for the band gap and the permittivities, and pydefect 0.10.1 for the correction"}, "notes": ["Charges from +1 to −1 were calculated, in a supercell of 60 atoms whose images lie 11.5 Å apart. There, at one mean-value k-point, away from Γ, VASP relaxed ten defect structures with PBEsol, and then, with r²SCAN, the best at each charge that the defect held. A relaxation stops, often at its first step in the second functional, once it is predicted to gain under 4 meV more in the first or 8 meV in the second, and that gain is counted. One that runs out of steps may have up to 50 meV left. The size correction (after Kumagai and Oba) uses a static permittivity taken as 15.2 to 19.0 by axis. In our DFT code's perturbation theory with r²SCAN a polar vibration is too near zero in frequency to fix the permittivity, and that vibration is taken as real and very soft.", "Only the nearest neighbours are listed, so longer bonds may be left out.", "The remaining notes are on the crystal's structure and ground state.", "r²SCAN puts Cu's and Ag's filled d levels too high, so such a compound's gap is typically 0.6 to 1.1 eV too narrow, and can close."], "caution": "Some of these results are doubtful; see the notes after them.", "values": {"host_band_gap_eV": 1.56, "stable_charges": [1, -1], "further_charges_may_be_stable": true, "transition_levels": [{"charges": "+1/-1", "above_valence_band_eV": 0.12, "below_conduction_band_eV": 1.44}]}, "structure": {"cell": {"a": 7.79, "b": 12.387, "c": 8.811}, "sites": [["Ag", "4a", 0, 0.1426, 0], ["Ag", "8b", 0.1927, 0.0592, 0.3485], ["Ag", "8b", 0.1845, 0.3776, 0.161], ["Sb", "4a", 0, 0.3267, 0.5645], ["S", "4a", 0, 0.0254, 0.6522], ["S", "4a", 0, 0.4843, 0.9713], ["S", "8b", 0.2318, 0.2659, 0.3974]], "relaxed_in": "r²SCAN", "starting_structure": "a measured one from the Crystallography Open Database"}, "ground_state": {"method": "r²SCAN", "program": "our DFT code", "energy_above_hull_meV_per_atom": 8, "magnetic_order": "none"}, "notes_on_the_results": {"notes": ["VASP then ran HSE06 on three of the defect's structures and on the perfect cell, with the atoms held. Those are the states that were stable in r²SCAN or might become so, and the hybrid hasn't tested any other charge. The valence-band top is the perfect cell's highest level, moved by r²SCAN's step from its k-point to the true top, and the gap of 1.6 eV is HSE06's by our DFT code. These values leave out spin–orbit coupling, which narrows the ground state's gap by 0.03 eV.", "As the Fermi level rises through the gap, the defect's charge goes from +1 to −1. (+1/−1) lies 0.12 eV above the valence-band top and 1.44 eV below the conduction-band bottom. It takes more than one electron at once, but there the charge 0 lies 0.08 eV higher by a hydrogen-like estimate, so near that a negative U isn't shown.", "Counting from the valence-band top, the study from r²SCAN's energies, in the same gap, has (+1/−1) at 0.10 eV.", "At a charge of −1, it has 3 S at 2.55 to 2.59 Å, where Sb had 3 S at 2.45 to 2.48 Å. At a charge of +1, it has 3 S at 2.47 to 2.68 Å, where Sb had 3 S at 2.45 to 2.48 Å, and lies 0.4 Å off the site, and 2 S atoms have moved 0.8 to 0.9 Å off their sites, and two S have formed a bond of 2.10 Å.", "At a charge of −1 at least one starting structure didn't settle, or rearranged the whole cell, and is left out."], "on_the_method": {"known_error": "Twenty donors' levels were 0.13 eV from measured ones on average, but the eight deeper than 0.1 eV were 0.3 off and the worst 1.2."}}, "run_times": {"this_property": ["Our DFT code, r²SCAN single point (20 atoms, 36 k-points): 21 s on 4 vCPUs (AMD EPYC).", "Our DFT code, HSE06 single point with band energies (20 atoms, 45 k-points, bands at 1 k-point): 5.5 min on 16 vCPUs (AMD EPYC).", "Our DFT code, r²SCAN single point with band energies (20 atoms, 48 k-points, bands at 4 k-points): 32 s on 4 vCPUs (AMD EPYC).", "Our DFT code, r²SCAN DFPT Γ-point phonons, permittivity and Born charges with their ground state (20 atoms, 60 k-points, further k-points of its own for the field's response): 5.0 min on 16 vCPUs (AMD EPYC).", "Our DFT code, r²SCAN DFPT Γ-point phonons with their ground state (20 atoms, 240 k-points): 7.7 min on 16 vCPUs (AMD EPYC).", "pydefect, finite-size charge corrections, 11 runs: 2 s each on 4 vCPUs, summing to 22 s.", "Its runs, timed or not, include those on the perfect crystal, and the semilocal search for the defect's structures."]}}